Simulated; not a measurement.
{"formula": "BaSrZn2O2Se2", "space_group": "P3m1", "property": "point defect", "of": {"defect": "Li on Zn's site", "site": ["Zn", "1c", "2/3", "1/3", 0.7716]}, "method": {"name": "r²SCAN supercell at one k-point, searched from several starting structures in PBEsol, corrected for its size, and set against HSE06's band edges", "program": "VASP 6.6.1, with our DFT code for the band edges and the permittivity, and pydefect 0.10.1 for the correction", "known_error": "Twenty-four acceptors' levels were 0.26 eV from measured ones on average, and mostly too deep, and localised holes were up to 0.8 eV too deep; formation energies were 0.5 eV off for Schottky and Frenkel pairs, nearly all in halides, and a like calculation of neutral oxygen vacancies was 0.8 eV off."}, "notes": ["Charges from +1 to −1 were calculated, in a supercell of 56 atoms whose images lie 10.8 Å apart. There, at one mean-value k-point, away from Γ, VASP relaxed nine defect structures with PBEsol, and then, with r²SCAN, the best at each charge that the defect held. A relaxation stops, often at its first step in the second functional, once it is predicted to gain under 4 meV more in the first or 8 meV in the second, and that gain is counted. One that runs out of steps may have up to 50 meV left. The size correction (after Kumagai and Oba) uses a static permittivity of 9.0 to 11.9 by axis. Of two sites it is on the one that is lowest at a charge of −1, by 0.04 eV in PBEsol. Its other charges were started only there, and on another site its levels may differ.", "The remaining notes are on the crystal's structure and ground state.", "The gap in r²SCAN is typically 20 to 30% too narrow, by our tests."], "caution": "Some of these results are doubtful; see the notes after them.", "values": {"host_band_gap_eV": 3.14, "stable_charges": [0, -1], "further_charges_may_be_stable": true, "transition_levels": [{"charges": "0/-1", "above_valence_band_eV": 0.67, "below_conduction_band_eV": 2.47}], "formation_energy_with_fermi_level_at_valence_band_top_eV": {"0": 1.14, "-1": 1.81}, "formation_energy_with_fermi_level_in_mid_gap_eV": 0.24, "growth_for_these_energies": {"favours_the_defect": "most", "chemical_potentials_from_elements_at_0_K_eV": {"Li": -2.1, "Zn": -1.42}, "in_equilibrium_with": ["the phases into which the crystal would decompose, in its place", "solid BaSe from the Materials Project", "solid ZnO from the Materials Project", "solid BaSeO₃ from the Materials Project", "solid Li₁₀Zn₄O₉ from the Materials Project"]}, "unpaired_electrons": {"0": 1, "-1": 0}}, "structure": {"cell": {"a": 4.091, "c": 12.048}, "sites": [["Ba", "1a", 0, 0, 0], ["Sr", "1b", "1/3", "2/3", 0.4996], ["Zn", "1c", "2/3", "1/3", 0.2891], ["Zn", "1c", "2/3", "1/3", 0.7716], ["O", "1c", "2/3", "1/3", 0.4456], ["O", "1c", "2/3", "1/3", 0.9285], ["Se", "1a", 0, 0, 0.6974], ["Se", "1b", "1/3", "2/3", 0.2145]], "relaxed_in": "r²SCAN", "starting_structure": "a calculated one from the Open Quantum Materials Database"}, "ground_state": {"method": "r²SCAN", "program": "our DFT code", "energy_above_hull_meV_per_atom": 24, "magnetic_order": "none"}, "notes_on_the_results": {"notes": ["Aligned by the mean electrostatic potential, HSE06's valence-band top lies 0.39 eV below r²SCAN's, and its conduction-band bottom 0.18 eV above r²SCAN's, whose gap is 2.57 eV with the supercell's settings. Unless it is said below, a deep level stays put while those edges move, so its depth changes by that edge's shift.", "At the level (0/−1) the hole is localised on and around one Se (one with 1 Ba, 1 Li, 3 Sr and 2 Zn neighbours), though it is at the point of spreading. Its energy is taken from the orbital that it empties, in the distorted cell with that orbital filled, since r²SCAN would spread it out, and moves with the valence-band top from r²SCAN to HSE06. In our tests holes that spread this far over their neighbours came out 0.2 to 0.3 eV too deep in a cell of the usual size. It isn't known whether the defect can turn positive, since no starting structure put a second hole into the first one's distortion.", "At a charge of −1, it has 1 O at 1.84 Å and 3 Se at 2.65 Å, where Zn had 1 O at 1.89 Å and 3 Se at 2.53 Å. At a charge of 0 the defect has the localised hole. 27% of its orbital is on one Se, with 39% in all on four more Se nearby. The first Se's 2 bonds to Zn, of 2.48 Å, lengthen by 0.02 Å, its bond to Li, of 2.64 Å, lengthens by 0.17 Å, its 3 bonds to Sr, of 3.24 to 3.31 Å, lengthen by between 0.05 and 0.08 Å, and its bond to Ba, of 3.67 Å, hardly changes.", "These energies put the crystal 24 meV per atom above its competing phases of other formulas, which is within the functional's error, so it is taken as level with them, which narrows the chemical potentials' range or fixes them.", "The following capture's numbers are only for information, and aren't settled, since the carrier is loosely trapped, and in GaN such a one's emission came out 0.8 eV too low. At a charge of 0 the defect can capture an electron from the conduction-band bottom, which frees 2.47 eV. The atoms then move, by 2.1 amu^½ Å in mass-weighted distance, and give 0.38 eV to phonons, so the emission peaks at 2.09 eV. Of that relaxation, 0.22 eV is the correction for the cell's size, mostly for the ions' polarisation beyond it. The motion and its forces are only those within the cell. By the forces that set off that motion, the phonons' mean energy is 39 meV, and so the Huang–Rhys factor is 9.7. That makes the band 0.28 eV wide at half its height in the cold, and 0.36 eV at 300 K. The two states' parabolas cross 2.9 eV up, which is the classical barrier to capture without light. Any error in HSE06's gap passes into these energies.", "Whether the perfect crystal traps a hole as deeply isn't known.", "O₂ is taken as no richer than at 1000 K and 1 bar, and all else is at 0 K. With the Fermi level less than 1.33 eV below the conduction-band bottom its energy is below zero, so it would form until it had pushed the Fermi level back.", "Only the nearest neighbours are listed, so longer bonds may be left out. HSE06 often makes so wide a gap too narrow, by a few tenths of an eV or, in the widest, by over 2 eV, so levels may lie further from one edge or both than is given, and one just inside the true gap may be missed. The edges' error also passes into the formation energies of charged states, and of those with a shallow or localised carrier."]}, "run_times": {"this_property": ["Our DFT code, r²SCAN single point (8 atoms, 72 k-points): 9 s on 4 vCPUs (AMD EPYC).", "Our DFT code, HSE06 single point (8 atoms, 72 k-points): 26 s on 16 vCPUs (AMD EPYC).", "Our DFT code, r²SCAN single point with band energies (8 atoms, 144 k-points, bands at 4 k-points): 9 s on 4 vCPUs (AMD EPYC).", "Our DFT code, r²SCAN DFPT Γ-point phonons, permittivity and Born charges with their ground state (8 atoms, 144 k-points, further k-points of its own for the field's response): 45 s on 16 vCPUs (AMD EPYC).", "pydefect, finite-size charge corrections, 13 runs: 2 to 4 s each on 4 vCPUs, summing to 40 s.", "Its runs, timed or not, include those on the perfect crystal, and any on an element, but not those behind its hull of competing phases."]}}